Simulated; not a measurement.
{"material": "TiPt₈ on ZnO(0001)", "family": "contacts to zinc oxide and gallium oxide", "design": {"semiconductor": "ZnO", "face": "(0001)", "contact": "TiPt8"}, "name": "TiPt₈ on ZnO(0001)", "semiconductor": "ZnO", "semiconductor_face": "(0001)", "contact": "TiPt8", "contact_structure": "relaxed from COD 1522696", "contact_space_group": "I4/mmm", "spin": "none, so any magnetic order is left out", "terminating_element": null, "segregated_element": null, "method": "Periodic cells of alternating semiconductor and contact, each with two interfaces and its own orientation of the contact, which takes the strain. The learned potential PET-MAD chose each cell's endings and arrangement. Our DFT code then relaxed all but the semiconductor's middle in r²SCAN (PAW, 480 eV). A barrier joins r²SCAN's Fermi level to the bulk's HSE06 band edges through the electrostatic potential in that middle, with spin–orbit coupling in the valence edge. It is the named face's, and the interface energy is the mean of that face's and the opposite one's. The interface energy is against the bulk semiconductor and the strained contact, whose strain energy is the learned potential's, at the chemical potentials given, which are in the middle of any range that is left free, and against the pure element for any added atoms. That with no reservoir has each cell at the potentials that favour it least, of those that the two crystals allow. A relaxation has settled once its forces are under 0.12 eV/Å and the next step promises under 0.03 eV, or once they are under 0.35 eV/Å and two steps have gained under 0.03 eV.", "check_against_measurements": {"summary": "This method failed its comparison with measurements on such contacts. Against published electron barriers of 28 contacts on ZnO and β-Ga₂O₃, it was 0.57 eV off (root mean square), and 0.28 eV too low on average. The difference between two contacts was 0.75 eV off, which is worse than the 0.25 eV of predicting none, as it makes barriers vary with the metal far more than measured ones do. Compounds and interface energies are unchecked. That comparison came before the search was made to favour stoichiometric faces, and a rerun of most of its cases was still worse than predicting none. The calculated gaps of ZnO and β-Ga₂O₃ are only 2.50 and 4.19 eV, against a measured 3.35 (as quoted in Allen's thesis, University of Canterbury, 2008) and 4.88 (as quoted by Mock et al., Physical Review B 96, 245205, 2017), so hole barriers are probably too low. So these values are this method's, and aren't known to be a real contact's.", "properties": {}}, "notes": ["on this polar face the barrier is rough, as the potential's slope in the semiconductor's middle is followed in a straight line to the face", "every interface is clean and at 0 K; the search lets the outer 3 to 4 Å of each crystal mix, which for a reactive metal can take up most or all of the contact, as that may be only 11 Å thick", "the search is short and can miss the lowest arrangement, and the barriers have no image lowering or band bending", "the k-mesh is shifted to leave out the zone's centre, so states at a band's very edge aren't sampled; a negative barrier means that the Fermi level lies in the band, and its size is rough", "VASP supplied the band edges' small steps from the k-mesh to the true extrema, and the spin–orbit shift", "in choosing the cells, any more or less O than a stoichiometric face has was priced at whichever end of the semiconductor's range of chemical potentials favours it least", "the search could add or remove outer atoms, so the element that meets the contact needn't be the one that usually ends this face"], "caution": "Some of these results are doubtful; see the notes after them.", "electron_barrier_eV": -0.19, "hole_barrier_eV": 2.68, "hse06_band_gap_eV": 2.5, "interface_energy_J_per_m2": 0.95, "interface_energy_with_no_reservoir_J_per_m2": 2.07, "values_are": "means over the cells", "cells_without_a_result": 0, "barrier_standard_error_eV": 0.22, "barrier_standard_error_is": "from these cells' scatter", "chemical_potentials_against_the_elements_eV": {"Zn": -1.64, "O": -1.64, "Ti": -2.2, "Pt": -0.28}, "cells": [{"contact_face": "(110)", "contact_strains_percent": [5.6, -0.7], "area_angstrom2": 72.7, "formula": "O72Pt62Ti12Zn72", "electron_barrier_eV": -0.41, "hole_barrier_eV": 2.9, "interface_energy_J_per_m2": 0.88, "rough_electron_barrier_at_the_opposite_face_eV": 0.18, "k_mesh": [4, 2, 1], "largest_force_eV_per_angstrom": 0.045, "relaxation_settled": true, "thickest_mixed_layer_angstrom": 1.0, "contact_atoms": 74, "contact_atoms_over_3.6_angstrom_from_the_semiconductors": 48, "structure_from_the_learned_potential": {"lattice_angstrom": [[-6.478, 0.0, 0.0], [3.239, -11.219, 0.0], [-2.593, 1.163, 39.47]], "species": ["Pt", "Pt", "Pt", "Pt", "Pt", "Pt", "Pt", "Pt", "Pt", "Pt", "Pt", "Ti", "Ti", "Pt", "Pt", "Ti", "Pt", "Ti", "O", "O", "O", "O", "O", "O", "Zn", "O", "Zn", "Zn", "Zn", "Zn", "Zn", "O", "Zn", "Zn", "O", "O", "O", "O", "O", "O", "O", "O", "Zn", "Zn", "Zn", "Zn", "Zn", "Zn", "Zn", "Zn", "O", "O", "O", "O", "O", "O", "O", "O", "Zn", "Zn", "Zn", "Zn", "Zn", "Zn", "Zn", "Zn", "O", "O", "O", "O", "O", "O", "O", "O", "Zn", "Zn", "Zn", "Zn", "Zn", "Zn", "Zn", "Zn", "O", "O", "O", "O", "O", "O", "O", "O", "Zn", "Zn", "Zn", "Zn", "Zn", "Zn", "Zn", "Zn", "O", "O", "O", "O", "O", "O", "O", "O", "Zn", "Zn", "Zn", "Zn", "Zn", "Zn", "Zn", "Zn", "O", "O", "O", "O", "O", "O", "O", "O", "Zn", "Zn", "Zn", "Zn", "Zn", "Zn", "Zn", "Zn", "Zn", "Zn", "O", "O", "O", "O", "O", "O", "O", "Zn", "O", "Zn", "Zn", "Zn", "Zn", "Zn", "Zn", "Ti", "O", "O", "O", "O", "O", "O", "O", "O", "Zn", "Ti", "Zn", "Zn", "Zn", "Zn", "Zn", "Zn", "Pt", "Pt", "Pt", "Pt", "Pt", "Pt", "Pt", "Pt", "Pt", "Ti", "Pt", "Ti", "Ti", "Pt", "Pt", "Pt", "Pt", "Pt", "Pt", "Pt", "Pt", "Pt", "Pt", "Pt", "Pt", "Pt", "Pt", "Pt", "Pt", "Pt", "Pt", "Pt", "Pt", "Pt", "Pt", "Pt", "Ti", "Ti", "Ti", "Pt", "Pt", "Pt", "Pt", "Pt", "Pt", "Pt", "Pt", "Pt", "Pt", "Pt", "Pt", "Pt", "Pt", "Pt"], "cartesian_positions_angstrom": [[-5.212, -1.011, -14.702], [1.894, -10.977, -14.669], [0.886, -7.228, -14.572], [-0.293, -3.666, -14.549], [-0.588, -9.749, -14.52], [-2.774, -2.314, -14.568], [-4.182, -4.766, -14.441], [-3.003, -8.4, -14.397], [-1.749, -6.023, -14.218], [-0.755, -1.601, -12.894], [-2.452, -10.449, -12.693], [-3.26, -0.374, -12.703], [-0.842, -8.023, -12.626], [-4.593, -2.611, -12.639], [1.434, -9.168, -12.644], [-2.174, -3.87, -12.559], [0.384, -5.575, -12.548], [-3.809, -6.605, -12.485], [-2.938, -5.159, -11.348], [-1.277, -8.259, -10.828], [-3.172, -0.206, -10.793], [-1.67, -2.939, -10.816], [-3.7, -7.378, -10.668], [-4.886, -2.853, -10.529], [-3.215, -9.232, -10.324], [-0.198, -5.556, -10.473], [0.28, -9.449, -10.33], [-1.44, -0.997, -10.267], [-4.818, -0.963, -10.05], [-1.902, -6.492, -10.08], [-0.049, -3.69, -10.009], [-3.088, -11.13, -10.594], [1.242, -6.604, -9.911], [-3.284, -3.739, -9.954], [0.088, -9.359, -8.355], [-3.204, -9.314, -8.284], [-1.567, -0.954, -8.266], [-1.708, -6.544, -8.136], [-4.802, -0.932, -8.093], [-0.029, -3.716, -8.052], [1.516, -6.545, -8.02], [-3.25, -3.774, -8.052], [-3.214, -11.175, -7.59], [-1.554, -8.461, -7.609], [0.08, -11.206, -7.569], [1.671, -8.469, -7.515], [-4.88, -2.785, -7.442], [-0.124, -5.585, -7.437], [-1.64, -2.749, -7.46], [-3.308, -5.652, -7.418], [-1.595, -8.434, -5.623], [-3.258, -5.621, -5.482], [-4.864, -2.795, -5.494], [1.633, -8.432, -5.56], [-0.034, -5.61, -5.493], [-1.633, -2.782, -5.513], [0.024, -11.205, -5.595], [0.01, 0.014, -5.6], [-3.212, -9.352, -4.909], [1.586, -6.565, -4.891], [-0.014, -3.731, -4.884], [0.006, -9.354, -4.902], [-1.64, -6.588, -4.89], [-3.243, -3.738, -4.882], [-4.845, -0.904, -4.914], [-1.6, -0.903, -4.898], [-3.239, -9.35, -2.929], [1.619, -6.545, -2.929], [0.0, -3.74, -2.929], [0.0, -9.35, -2.929], [-1.619, -6.545, -2.929], [-3.239, -3.74, -2.929], [-4.858, -0.935, -2.929], [-1.619, -0.935, -2.929], [-1.619, -8.415, -2.296], [-3.239, -5.61, -2.296], [-4.858, -2.805, -2.296], [1.619, -8.415, -2.296], [0.0, -5.61, -2.296], [-1.619, -2.805, -2.296], [0.0, -11.219, -2.296], [0.0, 0.0, -2.296], [-1.619, -8.415, -0.316], [-3.239, -5.61, -0.316], [-4.858, -2.805, -0.316], [1.619, -8.415, -0.316], [0.0, -5.61, -0.316], [-1.619, -2.805, -0.316], [0.0, -11.219, -0.316], [0.0, 0.0, -0.316], [-3.239, -9.35, 0.316], [1.619, -6.545, 0.316], [0.0, -3.74, 0.316], [0.0, -9.35, 0.316], [-1.619, -6.545, 0.316], [-3.239, -3.74, 0.316], [-4.858, -0.935, 0.316], [-1.619, -0.935, 0.316], [-3.239, -9.35, 2.296], [1.619, -6.545, 2.296], [0.0, -3.74, 2.296], [0.0, -9.35, 2.296], [-1.619, -6.545, 2.296], [-3.239, -3.74, 2.296], [-4.858, -0.935, 2.296], [-1.619, -0.935, 2.296], [-1.619, -8.415, 2.929], [-3.239, -5.61, 2.929], [-4.858, -2.805, 2.929], [1.619, -8.415, 2.929], [0.0, -5.61, 2.929], [-1.619, -2.805, 2.929], [0.0, -11.219, 2.929], [0.0, 0.0, 2.929], [-1.654, -8.422, 4.94], [-3.231, -5.586, 4.914], [-4.848, -2.833, 4.922], [1.618, -8.394, 4.929], [0.001, -5.585, 4.915], [-1.619, -2.824, 4.931], [0.019, -11.244, 4.902], [-0.004, -0.003, 4.946], [-3.278, -9.362, 5.526], [1.626, -6.502, 5.487], [0.005, -3.723, 5.573], [-0.004, -9.373, 5.419], [-1.615, -6.52, 5.472], [-3.233, -3.735, 5.596], [-4.842, -0.966, 5.481], [-1.622, -0.973, 5.536], [-1.607, -8.427, 7.876], [0.05, -0.154, 8.004], [1.625, -6.451, 7.482], [-4.787, -0.966, 7.455], [-3.335, -9.353, 7.619], [-0.021, -9.395, 7.41], [0.015, -3.703, 7.575], [-3.22, -3.773, 7.603], [-1.62, -0.977, 7.546], [-0.005, -5.556, 8.123], [-1.587, -6.552, 7.463], [-3.204, -5.639, 8.156], [0.019, -11.23, 8.104], [1.39, -8.263, 8.033], [-4.83, -2.809, 8.257], [-1.615, -2.837, 8.28], [-3.519, -9.288, 9.764], [-1.452, -7.0, 10.772], [-0.162, -5.961, 10.044], [-2.9, -6.153, 10.063], [-1.6, -8.734, 10.001], [1.47, -8.24, 10.045], [-4.841, -2.335, 10.115], [-0.008, -10.997, 10.097], [-1.654, -2.675, 10.233], [-2.996, -11.107, 10.032], [-3.122, -1.544, 10.94], [-1.48, -10.461, 11.003], [-0.3, -1.559, 11.175], [-2.156, -4.112, 11.588], [-4.188, -6.846, 11.394], [1.192, -9.36, 11.663], [-4.828, -3.146, 11.805], [0.328, -5.307, 11.827], [-1.696, -6.16, 13.181], [-4.123, -4.943, 13.282], [-0.305, -3.467, 13.368], [-3.147, -8.627, 13.129], [-5.272, -0.942, 13.167], [-1.353, 0.086, 13.29], [-2.798, -2.309, 13.364], [0.742, -7.399, 13.336], [-0.65, -9.817, 13.307], [-4.752, -2.957, 15.226], [0.343, -5.427, 15.217], [-2.666, -10.452, 15.218], [-3.726, -6.791, 15.228], [-1.306, -7.98, 15.199], [-2.321, -4.279, 15.232], [-0.722, -1.659, 15.265], [-3.437, -0.487, 15.242], [1.431, -9.21, 15.226], [-3.16, -8.597, 17.106], [-5.315, -1.092, 17.109], [-4.242, -4.851, 17.074], [-0.669, -9.835, 17.144], [-2.824, -2.362, 17.146], [-1.747, -6.123, 17.136], [-1.348, 0.166, 17.172], [-0.261, -3.581, 17.136], [0.814, -7.336, 17.121], [1.348, -9.18, 19.135], [-0.808, -1.723, 19.119], [0.266, -5.46, 19.095], [-3.361, -0.499, 19.131], [-2.275, -4.24, 19.105], [-1.192, -7.971, 19.121], [-2.616, -10.447, 19.182], [-4.78, -2.987, 19.154], [-3.703, -6.709, 19.153], [-5.325, -1.137, 21.027], [-4.237, -4.852, 21.02], [-3.163, -8.552, 21.034], [-1.31, 0.156, 21.016], [-0.211, -3.591, 21.022], [0.852, -7.284, 21.03], [-0.696, -9.844, 21.038], [-2.872, -2.402, 21.028], [-1.794, -6.111, 21.023], [-2.632, -10.448, 22.849], [-4.797, -3.06, 22.927], [-3.718, -6.665, 22.927], [-3.396, -0.546, 22.915], [-2.26, -4.243, 22.931], [-1.177, -7.926, 22.945], [-0.844, -1.754, 22.91], [0.276, -5.455, 22.976], [1.35, -9.16, 22.904]]}, "structure_relaxed_in_r2scan": {"lattice_angstrom": [[-6.478, 0.0, 0.0], [3.239, -11.219, 0.0], [-2.603, 1.183, 39.392]], "species": ["Pt", "Pt", "Pt", "Pt", "Pt", "Pt", "Pt", "Pt", "Pt", "Pt", "Pt", "Ti", "Ti", "Pt", "Pt", "Ti", "Pt", "Ti", "O", "O", "O", "O", "O", "O", "Zn", "O", "Zn", "Zn", "Zn", "Zn", "Zn", "O", "Zn", "Zn", "O", "O", "O", "O", "O", "O", "O", "O", "Zn", "Zn", "Zn", "Zn", "Zn", "Zn", "Zn", "Zn", "O", "O", "O", "O", "O", "O", "O", "O", "Zn", "Zn", "Zn", "Zn", "Zn", "Zn", "Zn", "Zn", "O", "O", "O", "O", "O", "O", "O", "O", "Zn", "Zn", "Zn", "Zn", "Zn", "Zn", "Zn", "Zn", "O", "O", "O", "O", "O", "O", "O", "O", "Zn", "Zn", "Zn", "Zn", "Zn", "Zn", "Zn", "Zn", "O", "O", "O", "O", "O", "O", "O", "O", "Zn", "Zn", "Zn", "Zn", "Zn", "Zn", "Zn", "Zn", "O", "O", "O", "O", "O", "O", "O", "O", "Zn", "Zn", "Zn", "Zn", "Zn", "Zn", "Zn", "Zn", "Zn", "Zn", "O", "O", "O", "O", "O", "O", "O", "Zn", "O", "Zn", "Zn", "Zn", "Zn", "Zn", "Zn", "Ti", "O", "O", "O", "O", "O", "O", "O", "O", "Zn", "Ti", "Zn", "Zn", "Zn", "Zn", "Zn", "Zn", "Pt", "Pt", "Pt", "Pt", "Pt", "Pt", "Pt", "Pt", "Pt", "Ti", "Pt", "Ti", "Ti", "Pt", "Pt", "Pt", "Pt", "Pt", "Pt", "Pt", "Pt", "Pt", "Pt", "Pt", "Pt", "Pt", "Pt", "Pt", "Pt", "Pt", "Pt", "Pt", "Pt", "Pt", "Pt", "Pt", "Ti", "Ti", "Ti", "Pt", "Pt", "Pt", "Pt", "Pt", "Pt", "Pt", "Pt", "Pt", "Pt", "Pt", "Pt", "Pt", "Pt", "Pt"], "cartesian_positions_angstrom": [[-5.184, -0.984, -14.714], [1.886, -10.957, -14.681], [0.893, -7.255, -14.533], [-0.291, -3.669, -14.514], [-0.565, -9.731, -14.514], [-2.761, -2.304, -14.559], [-4.176, -4.767, -14.401], [-3.002, -8.383, -14.405], [-1.714, -6.012, -14.182], [-0.723, -1.573, -12.92], [-2.472, -10.421, -12.714], [-3.274, -0.37, -12.721], [-0.852, -8.051, -12.63], [-4.592, -2.606, -12.631], [1.489, -9.177, -12.615], [-2.158, -3.815, -12.577], [0.424, -5.588, -12.516], [-3.79, -6.579, -12.434], [-2.918, -5.133, -11.376], [-1.275, -8.266, -10.834], [-3.207, -0.239, -10.805], [-1.682, -2.953, -10.777], [-3.65, -7.305, -10.586], [-4.909, -2.866, -10.516], [-3.31, -9.242, -10.38], [-0.2, -5.564, -10.445], [0.299, -9.463, -10.368], [-1.461, -1.009, -10.285], [-4.826, -0.979, -10.016], [-1.885, -6.502, -10.057], [-0.07, -3.694, -9.979], [-3.108, -11.168, -10.496], [1.228, -6.635, -9.896], [-3.306, -3.761, -9.966], [0.073, -9.368, -8.357], [-3.224, -9.312, -8.272], [-1.598, -0.967, -8.245], [-1.705, -6.551, -8.098], [-4.808, -0.944, -8.045], [-0.039, -3.72, -8.014], [1.502, -6.555, -7.987], [-3.263, -3.794, -8.047], [-3.233, -11.18, -7.632], [-1.571, -8.477, -7.632], [0.07, -11.202, -7.569], [1.655, -8.478, -7.522], [-4.88, -2.799, -7.439], [-0.126, -5.59, -7.427], [-1.661, -2.758, -7.465], [-3.316, -5.668, -7.421], [-1.6, -8.44, -5.614], [-3.263, -5.627, -5.468], [-4.867, -2.801, -5.476], [1.626, -8.437, -5.547], [-0.04, -5.613, -5.468], [-1.641, -2.787, -5.501], [0.02, -11.207, -5.576], [0.001, 0.009, -5.6], [-3.216, -9.36, -4.927], [1.582, -6.57, -4.903], [-0.021, -3.73, -4.894], [0.001, -9.355, -4.912], [-1.646, -6.596, -4.903], [-3.247, -3.744, -4.89], [-4.854, -0.905, -4.934], [-1.602, -0.905, -4.912], [-3.239, -9.35, -2.929], [1.619, -6.545, -2.929], [0.0, -3.74, -2.929], [0.0, -9.35, -2.929], [-1.619, -6.545, -2.929], [-3.239, -3.74, -2.929], [-4.858, -0.935, -2.929], [-1.619, -0.935, -2.929], [-1.619, -8.415, -2.296], [-3.239, -5.61, -2.296], [-4.858, -2.805, -2.296], [1.619, -8.415, -2.296], [0.0, -5.61, -2.296], [-1.619, -2.805, -2.296], [0.0, -11.219, -2.296], [0.0, 0.0, -2.296], [-1.619, -8.415, -0.316], [-3.239, -5.61, -0.316], [-4.858, -2.805, -0.316], [1.619, -8.415, -0.316], [0.0, -5.61, -0.316], [-1.619, -2.805, -0.316], [0.0, -11.219, -0.316], [0.0, 0.0, -0.316], [-3.239, -9.35, 0.316], [1.619, -6.545, 0.316], [0.0, -3.74, 0.316], [0.0, -9.35, 0.316], [-1.619, -6.545, 0.316], [-3.239, -3.74, 0.316], [-4.858, -0.935, 0.316], [-1.619, -0.935, 0.316], [-3.239, -9.35, 2.296], [1.619, -6.545, 2.296], [0.0, -3.74, 2.296], [0.0, -9.35, 2.296], [-1.619, -6.545, 2.296], [-3.239, -3.74, 2.296], [-4.858, -0.935, 2.296], [-1.619, -0.935, 2.296], [-1.619, -8.415, 2.929], [-3.239, -5.61, 2.929], [-4.858, -2.805, 2.929], [1.619, -8.415, 2.929], [0.0, -5.61, 2.929], [-1.619, -2.805, 2.929], [0.0, -11.219, 2.929], [0.0, 0.0, 2.929], [-1.661, -8.443, 4.923], [-3.226, -5.606, 4.9], [-4.839, -2.845, 4.909], [1.622, -8.411, 4.918], [-0.001, -5.605, 4.903], [-1.609, -2.83, 4.913], [0.026, -11.25, 4.893], [-0.001, -0.008, 4.927], [-3.278, -9.376, 5.582], [1.628, -6.518, 5.501], [0.01, -3.74, 5.573], [-0.008, -9.374, 5.444], [-1.615, -6.547, 5.5], [-3.218, -3.752, 5.593], [-4.841, -0.969, 5.485], [-1.611, -0.977, 5.55], [-1.616, -8.471, 7.977], [0.067, -0.205, 8.086], [1.63, -6.484, 7.476], [-4.783, -0.992, 7.441], [-3.332, -9.402, 7.641], [-0.024, -9.408, 7.418], [0.031, -3.742, 7.554], [-3.175, -3.818, 7.57], [-1.602, -1.007, 7.538], [0.001, -5.592, 8.144], [-1.583, -6.603, 7.471], [-3.199, -5.673, 8.186], [0.032, -11.257, 8.093], [1.413, -8.299, 8.077], [-4.805, -2.86, 8.228], [-1.591, -2.871, 8.307], [-3.56, -9.4, 9.907], [-1.466, -7.01, 10.8], [-0.185, -5.985, 10.052], [-2.925, -6.201, 10.073], [-1.636, -8.78, 10.046], [1.484, -8.263, 10.05], [-4.601, -2.502, 10.058], [0.027, -11.046, 10.068], [-1.536, -2.712, 10.237], [-2.963, -11.195, 10.084], [-3.052, -1.615, 10.876], [-1.397, -10.516, 11.013], [-0.49, -1.452, 11.409], [-2.177, -4.083, 11.643], [-4.17, -6.82, 11.484], [1.204, -9.258, 11.767], [-4.906, -3.041, 11.823], [0.319, -5.276, 11.833], [-1.732, -6.119, 13.173], [-4.162, -4.887, 13.319], [-0.333, -3.469, 13.408], [-3.176, -8.564, 13.204], [-5.308, -0.925, 13.252], [-1.42, 0.125, 13.332], [-2.804, -2.261, 13.341], [0.678, -7.349, 13.364], [-0.692, -9.788, 13.276], [-4.763, -2.923, 15.257], [0.315, -5.404, 15.244], [-2.689, -10.419, 15.261], [-3.742, -6.747, 15.258], [-1.314, -7.958, 15.21], [-2.334, -4.245, 15.232], [-0.738, -1.624, 15.276], [-3.434, -0.444, 15.246], [1.407, -9.16, 15.239], [-3.169, -8.558, 17.102], [-5.31, -1.063, 17.103], [-4.242, -4.809, 17.065], [-0.678, -9.802, 17.155], [-2.831, -2.334, 17.136], [-1.751, -6.093, 17.141], [-1.357, 0.201, 17.174], [-0.271, -3.543, 17.135], [0.804, -7.3, 17.13], [1.349, -9.145, 19.118], [-0.809, -1.689, 19.098], [0.273, -5.421, 19.073], [-3.371, -0.485, 19.117], [-2.286, -4.211, 19.084], [-1.213, -7.951, 19.109], [-2.623, -10.429, 19.162], [-4.786, -2.955, 19.129], [-3.713, -6.678, 19.123], [-5.335, -1.118, 20.994], [-4.247, -4.825, 20.994], [-3.168, -8.516, 20.99], [-1.323, 0.183, 20.991], [-0.213, -3.569, 20.992], [0.844, -7.244, 20.992], [-0.699, -9.822, 21.015], [-2.87, -2.394, 21.006], [-1.795, -6.073, 20.987], [-2.635, -10.42, 22.796], [-4.805, -3.034, 22.894], [-3.714, -6.634, 22.878], [-3.408, -0.534, 22.865], [-2.28, -4.234, 22.909], [-1.185, -7.892, 22.88], [-0.84, -1.742, 22.875], [0.295, -5.417, 22.954], [1.363, -9.106, 22.859]]}}, {"contact_face": "(211)", "contact_strains_percent": [5.8, 2.1], "area_angstrom2": 54.5, "formula": "O54Pt42Ti9Zn54", "electron_barrier_eV": 0.04, "hole_barrier_eV": 2.46, "interface_energy_J_per_m2": 1.02, "rough_electron_barrier_at_the_opposite_face_eV": -0.2, "depth_of_the_deepest_atom_whose_bonding_differs_from_the_bulks_angstrom": 5.1, "k_mesh": [4, 4, 1], "largest_force_eV_per_angstrom": 0.313, "relaxation_settled": true, "thickest_mixed_layer_angstrom": 2.3, "contact_atoms": 51, "contact_atoms_over_3.6_angstrom_from_the_semiconductors": 29, "structure_from_the_learned_potential": {"lattice_angstrom": [[-3.239, -5.61, 0.0], [6.478, -5.61, 0.0], [-4.693, -0.947, 39.253]], "species": ["Ti", "Pt", "Pt", "Pt", "Pt", "Pt", "Pt", "Pt", "Pt", "Pt", "Pt", "Ti", "Zn", "Zn", "Ti", "Ti", "O", "O", "O", "O", "O", "O", "Zn", "Zn", "Zn", "Zn", "O", "O", "O", "O", "O", "O", "Zn", "Zn", "Zn", "Zn", "Zn", "Zn", "O", "O", "O", "O", "O", "O", "Zn", "Zn", "Zn", "Zn", "Zn", "Zn", "O", "O", "O", "O", "O", "O", "Zn", "Zn", "Zn", "Zn", "Zn", "Zn", "O", "O", "O", "O", "O", "O", "Zn", "Zn", "Zn", "Zn", "Zn", "Zn", "O", "O", "O", "O", "O", "O", "Zn", "Zn", "Zn", "Zn", "Zn", "Zn", "O", "O", "O", "O", "O", "O", "Zn", "Zn", "Zn", "Zn", "Zn", "Zn", "Zn", "Zn", "Zn", "O", "O", "O", "O", "Zn", "O", "Zn", "O", "Zn", "Zn", "O", "O", "Zn", "O", "O", "O", "O", "Zn", "Ti", "Zn", "Zn", "Ti", "Zn", "Pt", "Pt", "Pt", "Pt", "Pt", "Pt", "Pt", "Pt", "Pt", "Pt", "Ti", "Pt", "Pt", "Pt", "Pt", "Pt", "Pt", "Pt", "Ti", "Pt", "Pt", "Pt", "Pt", "Pt", "Pt", "Pt", "Pt", "Ti", "Pt", "Pt", "Pt", "Pt", "Pt", "Pt", "Pt"], "cartesian_positions_angstrom": [[1.355, -3.64, -15.912], [-0.742, -1.816, -15.767], [3.409, -5.497, -15.818], [-1.326, -4.432, -14.969], [2.867, -8.125, -14.95], [0.949, -6.203, -14.815], [1.572, -1.369, -14.124], [5.549, -5.243, -14.081], [3.548, -3.368, -13.943], [0.959, -3.827, -13.43], [4.498, -8.213, -13.015], [3.117, -5.849, -13.255], [-0.178, -5.877, -12.54], [2.412, -9.23, -12.185], [-0.065, -1.175, -12.3], [3.192, -3.716, -10.255], [3.192, -5.523, -10.935], [1.438, -8.409, -10.696], [-3.16, -5.61, -10.862], [1.722, -2.726, -10.497], [0.012, -5.595, -10.645], [-1.068, -2.391, -11.079], [1.646, -6.556, -10.11], [4.836, -6.393, -10.067], [-0.026, -3.714, -10.145], [-1.635, -6.378, -9.933], [1.627, -6.535, -8.169], [4.856, -6.528, -8.17], [3.24, -3.788, -8.361], [-0.002, -3.733, -8.184], [3.251, -9.359, -8.093], [-1.613, -6.535, -8.034], [1.697, -8.429, -7.558], [4.82, -8.441, -7.533], [3.242, -5.649, -7.476], [1.591, -2.811, -7.51], [3.226, -11.154, -7.471], [0.025, -5.582, -7.47], [1.597, -8.41, -5.585], [0.009, -5.601, -5.523], [-1.612, -2.795, -5.552], [3.235, -5.6, -5.553], [1.634, -2.819, -5.567], [-0.004, -0.005, -5.507], [3.247, -3.734, -4.886], [-1.618, -6.549, -4.9], [3.236, -9.339, -4.91], [1.616, -6.557, -4.892], [-0.006, -3.727, -4.892], [4.86, -6.552, -4.89], [3.239, -3.74, -2.929], [-1.619, -6.545, -2.929], [3.239, -9.35, -2.929], [1.619, -6.545, -2.929], [0.0, -3.74, -2.929], [4.858, -6.545, -2.929], [1.619, -8.415, -2.296], [0.0, -5.61, -2.296], [-1.619, -2.805, -2.296], [3.239, -5.61, -2.296], [1.619, -2.805, -2.296], [0.0, 0.0, -2.296], [1.619, -8.415, -0.316], [0.0, -5.61, -0.316], [-1.619, -2.805, -0.316], [3.239, -5.61, -0.316], [1.619, -2.805, -0.316], [0.0, 0.0, -0.316], [3.239, -3.74, 0.316], [-1.619, -6.545, 0.316], [3.239, -9.35, 0.316], [1.619, -6.545, 0.316], [0.0, -3.74, 0.316], [4.858, -6.545, 0.316], [3.239, -3.74, 2.296], [-1.619, -6.545, 2.296], [3.239, -9.35, 2.296], [1.619, -6.545, 2.296], [0.0, -3.74, 2.296], [4.858, -6.545, 2.296], [1.619, -8.415, 2.929], [0.0, -5.61, 2.929], [-1.619, -2.805, 2.929], [3.239, -5.61, 2.929], [1.619, -2.805, 2.929], [0.0, 0.0, 2.929], [1.583, -8.455, 4.91], [-0.008, -5.608, 4.976], [-1.626, -2.783, 4.903], [3.205, -5.597, 4.889], [1.634, -2.803, 4.953], [0.031, -0.0, 4.894], [3.229, -3.758, 5.612], [-1.625, -6.558, 5.529], [3.236, -9.327, 5.498], [1.631, -6.595, 5.475], [-0.014, -3.699, 5.54], [4.825, -6.526, 5.617], [6.087, -5.827, 7.563], [1.638, -2.933, 8.347], [3.519, -5.829, 7.762], [0.034, -3.766, 7.54], [3.19, -9.467, 7.473], [1.766, -6.685, 7.483], [3.235, -3.832, 7.652], [0.199, -5.661, 7.912], [-1.684, -6.571, 7.728], [-1.684, -2.988, 8.242], [4.845, -6.741, 8.972], [1.657, -8.534, 8.275], [-1.859, -5.976, 9.642], [0.223, -5.919, 9.934], [-1.798, -4.014, 9.9], [4.786, -6.831, 10.896], [1.774, -8.402, 10.264], [6.629, -5.992, 11.17], [1.382, -2.688, 10.359], [3.0, -5.861, 11.21], [-0.116, -4.063, 10.864], [1.37, -6.809, 11.051], [3.342, -9.48, 11.36], [3.2, -3.98, 12.071], [0.994, -1.828, 12.03], [3.18, -6.616, 13.193], [0.824, -4.641, 13.097], [-1.314, -2.808, 12.904], [0.228, -7.32, 13.294], [-1.819, -5.374, 13.786], [2.461, -9.077, 13.695], [3.104, -4.296, 14.618], [5.267, -6.126, 14.589], [0.907, -2.37, 14.657], [2.516, -6.929, 15.58], [0.266, -5.023, 15.659], [4.607, -8.727, 15.559], [2.018, -9.551, 16.399], [-0.176, -7.677, 16.375], [-2.275, -5.766, 16.427], [0.284, -2.887, 17.307], [4.712, -6.609, 17.258], [2.482, -4.715, 17.301], [4.212, -9.243, 18.116], [-0.176, -5.523, 18.183], [1.899, -7.37, 18.221], [-2.822, -6.285, 19.028], [1.425, -9.998, 19.043], [-0.654, -8.111, 19.045], [1.934, -5.24, 19.91], [-0.16, -3.365, 19.928], [4.125, -7.052, 19.883], [-0.624, -5.996, 20.768], [1.451, -7.857, 20.824], [3.563, -9.705, 20.794], [2.07, -3.03, 21.654], [-0.179, -1.13, 21.678], [4.247, -4.826, 21.671], [3.589, -7.578, 22.479], [1.516, -5.715, 22.535], [-0.734, -3.793, 22.559]]}, "structure_relaxed_in_r2scan": {"lattice_angstrom": [[-3.239, -5.61, 0.0], [6.478, -5.61, 0.0], [-4.728, -0.991, 39.221]], "species": ["Ti", "Pt", "Pt", "Pt", "Pt", "Pt", "Pt", "Pt", "Pt", "Pt", "Pt", "Ti", "Zn", "Zn", "Ti", "Ti", "O", "O", "O", "O", "O", "O", "Zn", "Zn", "Zn", "Zn", "O", "O", "O", "O", "O", "O", "Zn", "Zn", "Zn", "Zn", "Zn", "Zn", "O", "O", "O", "O", "O", "O", "Zn", "Zn", "Zn", "Zn", "Zn", "Zn", "O", "O", "O", "O", "O", "O", "Zn", "Zn", "Zn", "Zn", "Zn", "Zn", "O", "O", "O", "O", "O", "O", "Zn", "Zn", "Zn", "Zn", "Zn", "Zn", "O", "O", "O", "O", "O", "O", "Zn", "Zn", "Zn", "Zn", "Zn", "Zn", "O", "O", "O", "O", "O", "O", "Zn", "Zn", "Zn", "Zn", "Zn", "Zn", "Zn", "Zn", "Zn", "O", "O", "O", "O", "Zn", "O", "Zn", "O", "Zn", "Zn", "O", "O", "Zn", "O", "O", "O", "O", "Zn", "Ti", "Zn", "Zn", "Ti", "Zn", "Pt", "Pt", "Pt", "Pt", "Pt", "Pt", "Pt", "Pt", "Pt", "Pt", "Ti", "Pt", "Pt", "Pt", "Pt", "Pt", "Pt", "Pt", "Ti", "Pt", "Pt", "Pt", "Pt", "Pt", "Pt", "Pt", "Pt", "Ti", "Pt", "Pt", "Pt", "Pt", "Pt", "Pt", "Pt"], "cartesian_positions_angstrom": [[1.328, -3.602, -15.921], [-0.745, -1.761, -15.769], [3.368, -5.418, -15.828], [-1.321, -4.386, -14.983], [2.868, -8.09, -14.997], [0.937, -6.174, -14.798], [1.528, -1.306, -14.12], [5.565, -5.179, -14.13], [3.525, -3.31, -13.966], [0.963, -3.781, -13.409], [4.453, -8.176, -13.02], [3.151, -5.836, -13.327], [-0.188, -5.83, -12.557], [2.244, -9.056, -12.319], [-0.12, -1.135, -12.334], [3.222, -3.748, -10.228], [3.208, -5.551, -10.858], [1.462, -8.42, -10.625], [-3.155, -5.674, -10.827], [1.741, -2.788, -10.422], [0.017, -5.616, -10.628], [-1.08, -2.405, -11.09], [1.654, -6.557, -10.106], [4.856, -6.432, -10.053], [-0.031, -3.725, -10.184], [-1.62, -6.437, -9.958], [1.627, -6.547, -8.143], [4.861, -6.548, -8.143], [3.254, -3.813, -8.316], [-0.003, -3.745, -8.186], [3.251, -9.369, -8.025], [-1.607, -6.555, -8.031], [1.683, -8.439, -7.555], [4.836, -8.454, -7.534], [3.246, -5.661, -7.472], [1.6, -2.832, -7.53], [3.237, -11.182, -7.481], [0.018, -5.588, -7.488], [1.6, -8.415, -5.559], [0.011, -5.607, -5.522], [-1.605, -2.802, -5.53], [3.24, -5.61, -5.533], [1.636, -2.828, -5.565], [0.002, -0.017, -5.494], [3.248, -3.741, -4.894], [-1.612, -6.559, -4.913], [3.24, -9.347, -4.928], [1.618, -6.56, -4.901], [0.002, -3.735, -4.901], [4.866, -6.558, -4.896], [3.239, -3.74, -2.929], [-1.619, -6.545, -2.929], [3.239, -9.35, -2.929], [1.619, -6.545, -2.929], [0.0, -3.74, -2.929], [4.858, -6.545, -2.929], [1.619, -8.415, -2.296], [0.0, -5.61, -2.296], [-1.619, -2.805, -2.296], [3.239, -5.61, -2.296], [1.619, -2.805, -2.296], [0.0, 0.0, -2.296], [1.619, -8.415, -0.316], [0.0, -5.61, -0.316], [-1.619, -2.805, -0.316], [3.239, -5.61, -0.316], [1.619, -2.805, -0.316], [0.0, 0.0, -0.316], [3.239, -3.74, 0.316], [-1.619, -6.545, 0.316], [3.239, -9.35, 0.316], [1.619, -6.545, 0.316], [0.0, -3.74, 0.316], [4.858, -6.545, 0.316], [3.239, -3.74, 2.296], [-1.619, -6.545, 2.296], [3.239, -9.35, 2.296], [1.619, -6.545, 2.296], [0.0, -3.74, 2.296], [4.858, -6.545, 2.296], [1.619, -8.415, 2.929], [0.0, -5.61, 2.929], [-1.619, -2.805, 2.929], [3.239, -5.61, 2.929], [1.619, -2.805, 2.929], [0.0, 0.0, 2.929], [1.588, -8.456, 4.899], [-0.002, -5.611, 4.962], [-1.617, -2.775, 4.898], [3.227, -5.602, 4.887], [1.645, -2.802, 4.942], [0.051, -0.0, 4.881], [3.237, -3.763, 5.62], [-1.62, -6.559, 5.565], [3.243, -9.335, 5.504], [1.643, -6.593, 5.474], [-0.006, -3.699, 5.542], [4.854, -6.529, 5.628], [6.11, -5.818, 7.636], [1.634, -2.932, 8.361], [3.486, -5.819, 7.838], [0.045, -3.761, 7.527], [3.196, -9.467, 7.467], [1.758, -6.68, 7.469], [3.233, -3.832, 7.654], [0.201, -5.645, 7.936], [-1.658, -6.572, 7.724], [-1.678, -3.007, 8.274], [4.841, -6.748, 8.963], [1.666, -8.527, 8.274], [-1.789, -6.041, 9.71], [0.278, -5.902, 9.934], [-1.777, -4.065, 9.888], [4.803, -6.807, 10.928], [1.817, -8.401, 10.236], [6.62, -5.972, 11.174], [1.351, -2.609, 10.334], [3.023, -5.878, 11.237], [-0.114, -4.059, 10.891], [1.399, -6.836, 11.062], [3.36, -9.488, 11.369], [3.166, -3.982, 12.125], [0.966, -1.807, 12.081], [3.212, -6.618, 13.248], [0.801, -4.618, 13.114], [-1.306, -2.807, 12.906], [0.244, -7.309, 13.269], [-1.814, -5.375, 13.795], [2.488, -9.068, 13.702], [3.099, -4.294, 14.624], [5.316, -6.126, 14.593], [0.956, -2.364, 14.656], [2.495, -6.934, 15.597], [0.276, -5.057, 15.674], [4.556, -8.701, 15.581], [2.008, -9.553, 16.385], [-0.189, -7.689, 16.396], [-2.262, -5.784, 16.442], [0.278, -2.901, 17.296], [4.72, -6.595, 17.226], [2.463, -4.711, 17.293], [4.205, -9.247, 18.087], [-0.193, -5.511, 18.19], [1.889, -7.379, 18.213], [-2.836, -6.283, 19.03], [1.409, -9.988, 19.022], [-0.678, -8.112, 19.047], [1.9, -5.252, 19.877], [-0.18, -3.372, 19.906], [4.101, -7.048, 19.843], [-0.658, -5.994, 20.755], [1.415, -7.85, 20.793], [3.532, -9.7, 20.762], [2.052, -3.011, 21.64], [-0.253, -1.128, 21.655], [4.211, -4.802, 21.644], [3.531, -7.565, 22.45], [1.485, -5.692, 22.492], [-0.787, -3.785, 22.511]]}}], "notes_on_the_results": {"notes": ["at electron barriers under 0.37 eV the Fermi level is inside r²SCAN's own conduction band, whose electrons may hold the barrier up", "in 1 of its 2 cells the two crystals have mixed, so the interface isn't abrupt: the barrier there is that of the mixed layer found, and not of the contact's own crystal and face, and the interface energy includes the heat of that reaction, as far as this thin cell and short search let it go", "the search could add or remove atoms at the chemical potentials given, as if from a reservoir, and the interface energy includes what that gained; had the two crystals been their only source, with pure elements left over, the same cells would give 2.07 J/m², or less if those elements reacted in turn"]}, "run_times": ["structure search with the learned potential PET-MAD, 2 runs (159 to 218 atoms): 592 to 1,004 s each on 16 vCPUs (AMD EPYC, Intel Xeon).", "r²SCAN relaxation in our DFT code, 2 runs (159 to 218 atoms): 238 to 511 s each on 16 vCPUs (AMD EPYC, Intel Xeon).", "r²SCAN single point in our DFT code (218 atoms): 1,363 s on 16 vCPUs (AMD EPYC).", "r²SCAN single point in our DFT code (159 atoms): 237 s on 16 vCPUs (AMD EPYC)."]}